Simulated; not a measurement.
{"formula": "VMoCoPt", "space_group": "Pmmm", "property": "electric field gradients and quadrupole couplings", "method": {"name": "r²SCAN", "program": "dft", "known_error": "These runs use the DFT code's usual PAW data, as the ground state did."}, "notes": ["The gradients are for atoms at rest. Vzz is the tensor's principal value of largest size. A coupling is the size of eQVzz/h, for the isotope's tabulated quadrupole moment Q (Stone, IAEA, INDC(NDS)-0833, 2021).", "Spin–orbit coupling is left out, which can move the gradients at and beside Pt. In our tests it moved some heavy elements' by next to nothing, and Bi's in Bi₂Se₃ by over half.", "We haven't compared a gradient at Pt with measurement, so the known error doesn't cover it.", "The gradients are those of the magnetic state, whose order, uneven filling of the orbitals or slight distortion can give a site a gradient or an asymmetry that the structure's symmetry forbids. Where it makes a site's atoms differ, the largest is given. An NQR line leaves out the hyperfine field of that order, which would split it.", "The remaining notes are on the crystal's structure and ground state.", "r²SCAN puts the magnetic metals Cr, Fe and Co too low in energy beside many of their compounds, so one that has been made can seem unstable, most of all where that element is among its competing phases.", "r²SCAN can give a metal moments that are too large, or that the real one lacks, and can choose the wrong order."], "caution": "Some of these results are doubtful; see the notes after them.", "structure": {"cell": {"a": 3.653, "b": 3.834, "c": 3.859}, "sites": [["V", "1a", 0, 0, 0], ["Mo", "1f", 0.5, 0.5, 0], ["Co", "1g", 0, 0.5, 0.5], ["Pt", "1d", 0.5, 0, 0.5]], "relaxed_in": "r²SCAN", "starting_structure": "a calculated one from the Alexandria database"}, "values": {"sites": {"V": {"Vzz_1e21_V_per_m2": 2.46, "asymmetry": 0.54, "isotope": "51V", "quadrupole_coupling_size_MHz": 3.1, "highest_NQR_line_MHz": 0.643}, "Mo": {"Vzz_1e21_V_per_m2": -1.63, "asymmetry": 0.57, "isotope": "95Mo", "quadrupole_coupling_size_MHz": 0.867, "highest_NQR_line_MHz": 0.247}, "Co": {"Vzz_1e21_V_per_m2": 0.85, "asymmetry": 0.58, "isotope": "59Co", "quadrupole_coupling_size_MHz": 8.67, "highest_NQR_line_MHz": 1.79}, "Pt": {"Vzz_1e21_V_per_m2": 8.18, "asymmetry": 0.18, "Vzz_axis": "along a"}}}, "ground_state": {"method": "r²SCAN", "program": "dft", "energy_above_hull_meV_per_atom": 102, "magnetic_order": "antiferromagnetic"}, "notes_on_the_results": {"notes": ["By Löwdin's projections in the DFT code, Pt's d orbitals hold 8.83 electrons, and dxy + dx²−y² − (dxz + dyz)/2 − dz² is −0.06, with z along the axis of Vzz. These counts move charge from anions to cations, so they compare only between sites with like neighbours, and to about 0.03 electron. A positive imbalance makes Vzz more positive, but uneven p orbitals, which aren't counted, often outweigh it.", "The gradient at Pt is what is left of large parts that cancel.", "At V, Mo and Co, a coarser mesh of k-points may change the gradient by up to a quarter, or by 0.04 × 10²¹ V/m² where it is small."]}, "run_times": {"this_property": ["r²SCAN single point with electric field gradients (8 atoms, 3,630 k-points, spin-polarised): 2.5 min on 16 vCPUs (Intel Xeon).", "r²SCAN single point with electric field gradients on a coarser k-mesh as a check (8 atoms, 1,728 k-points, spin-polarised): 35 s on 16 vCPUs (Intel Xeon).", "r²SCAN single point (8 atoms, 800 k-points, spin-polarised): 29 s on 16 vCPUs (AMD EPYC).", "Together these used 57 vCPU-minutes."]}}